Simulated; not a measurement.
{"series": "The resistivity of Ir in place of an atom in conductors for wiring", "what_changes": "the conductor, and the site in a compound", "about": "These values are gathered from the members' own records, and the series may have further members that aren't given here. A pair of members is compared in the methods that have both. The methods disagree on it if two put it in opposite orders, each by more than any stated margin, and it's otherwise too close to tell if one is within that margin. Signs are counted likewise. A percentage is null where the mean size is within the margin. Agreement between methods doesn't show that they're right.", "quantities": [{"quantity": "the added resistivity in the dilute limit, in µΩ·cm per at.%, as a mean over directions", "methods_and_checks": ["The cold residual resistivity of a lone relaxed defect, by plane-wave PAW DFT, with no spin–orbit coupling. This method passed its lab check on elemental metals. The main method differed from the measured residual resistivities of 67 solutes and vacancies, in 12 elemental metals, by 30% on average, where our limit for passing is 35%. The 6 vacancies were off by a factor of 1.6 on average (5 too high), and the 12 solutes in cobalt by a factor of 1.6 on average (11 too low). The worst was a magnetic solute, too low by a factor of 4.9 in r²SCAN, but within a quarter in three other functionals. The main method differed from 6 less certain values, among them Ru's only two, by a factor of 2.3 on average. We found no measurement for Rh, Ir or a compound."], "members": [{"member": "Cu: Ir on the Cu site", "r²SCAN": 5.31, "PBEsol": 5.37, "RPBE": 5.27, "LAK": 5.43}, {"member": "Al3Sc: Ir bound to a vacancy on the Sc site", "r²SCAN": 29.9, "PBEsol": 30.1, "RPBE": 29.6, "LAK": 29.8}, {"member": "Al3Sc: Ir on the Al site", "r²SCAN": 22.6, "PBEsol": 22.3, "RPBE": 21.3, "LAK": 23.1}, {"member": "CoSi2: Ir on the Co site", "r²SCAN": 2.96, "PBEsol": 2.79, "RPBE": 2.81, "LAK": 3.11}, {"member": "CoSi2: Ir on the Si site", "r²SCAN": 26.6, "PBEsol": 26.3, "RPBE": 26.6, "LAK": 26.7}, {"member": "CuAl2: Ir on the Al site", "note": "In r²SCAN it lies 0.7 eV above two separate defects, Ir on the Cu site and Cu on the Al site, so it's probably only metastable against parting into those.", "r²SCAN": 13.3, "PBEsol": 12.3, "RPBE": 11.6, "LAK": 13.8}, {"member": "CuAl2: Ir on the Cu site", "r²SCAN": 5.17, "PBEsol": 4.78, "RPBE": 4.55, "LAK": 5.37}, {"member": "Mo: Ir on the Mo site", "r²SCAN": 4.62, "PBEsol": 4.44, "RPBE": 4.65, "LAK": 4.88}, {"member": "NiAl: Ir on the Al site", "note": "In r²SCAN it lies 0.7 eV above two separate defects, Ir on the Ni site and Ni on the Al site, so it's probably only metastable against parting into those.", "r²SCAN": 10.1, "PBEsol": 10.0, "RPBE": 10.0, "LAK": 10.4}, {"member": "NiAl: Ir on the Ni site", "r²SCAN": 3.44, "PBEsol": 3.34, "RPBE": 3.28, "LAK": 3.63}, {"member": "NiSi: Ir on the Ni site", "r²SCAN": 5.31, "PBEsol": 5.18, "RPBE": 5.23, "LAK": 5.59}, {"member": "NiSi: Ir on the Si site", "note": "In r²SCAN it lies 1.4 eV above two separate defects, Ir on the Ni site and Ni on the Si site, so it's probably only metastable against parting into those.", "r²SCAN": 27.1, "PBEsol": 26.5, "RPBE": 26.8, "LAK": 27.6}, {"member": "Rh: Ir on the Rh site", "note": "Spin–orbit coupling, which these values lack, raises the small cell's by 34%.", "r²SCAN": 0.166, "PBEsol": 0.155, "RPBE": 0.161, "LAK": 0.206}, {"member": "Ru: Ir on the Ru site", "note": "Spin–orbit coupling, which these values lack, raises the small cell's by 36%.", "r²SCAN": 0.144, "PBEsol": 0.138, "RPBE": 0.144, "LAK": 0.146}, {"member": "RuAl: Ir on the Al site", "note": "In r²SCAN it lies 1.0 eV above two separate defects, Ir on the Ru site and Ru on the Al site, so it's probably only metastable against parting into those. It has a moment only in r²SCAN, and r²SCAN tends to overstate metals' moments.", "r²SCAN": 6.73, "PBEsol": 8.21, "RPBE": 8.29}, {"member": "RuAl: Ir on the Ru site", "note": "Spin–orbit coupling, which these values lack, raises the small cell's by 20%.", "r²SCAN": 0.343, "PBEsol": 0.34, "RPBE": 0.36, "LAK": 0.344}, {"member": "Ta: Ir on the Ta site", "r²SCAN": 2.19, "PBEsol": 2.06, "RPBE": 2.19, "LAK": 2.54}, {"member": "TiSi2: Ir on the Si site", "r²SCAN": 36.8, "PBEsol": 37.0, "RPBE": 36.7, "LAK": 36.3}, {"member": "TiSi2: Ir on the Ti site", "r²SCAN": 29.4, "PBEsol": 28.4, "RPBE": 29.0, "LAK": 29.9}, {"member": "Al: Ir on the Al site", "r²SCAN": 4.85, "PBEsol": 4.53, "RPBE": 4.43, "LAK": 5.03}, {"member": "Co: Ir on the Co site"}, {"member": "Nb: Ir on the Nb site", "r²SCAN": 1.89, "PBEsol": 1.83, "RPBE": 1.88, "LAK": 2.02}, {"member": "W: Ir on the W site", "r²SCAN": 8.27, "PBEsol": 7.75, "RPBE": 8.69, "LAK": 10.2}, {"member": "Ag: Ir on the Ag site", "note": "Spin–orbit coupling, which these values lack, raises the small cell's by 19%.", "r²SCAN": 4.16, "PBEsol": 4.37, "RPBE": 4.2, "LAK": 3.86}, {"member": "Au: Ir on the Au site", "note": "Spin–orbit coupling, which these values lack, raises the small cell's by 23%.", "r²SCAN": 3.94, "PBEsol": 3.97, "RPBE": 4.06, "LAK": 3.86}, {"member": "Ni: Ir on the Ni site"}, {"member": "Pd: Ir on the Pd site"}, {"member": "Pt: Ir on the Pt site"}, {"member": "V: Ir on the V site"}]}]}